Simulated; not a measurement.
{"formula": "HfNiAu", "space_group": "I4mm", "property": "Bader charges", "method": {"name": "r²SCAN, with Bader's analysis of the density", "program": "our DFT code", "known_error": "In our tests on over 100 crystals, our DFT code's and VASP's mean charges of an element differed by 0.01 e in the median, and by about 0.3 e at most, in perchlorates, where our DFT code's match a calculation with all the electrons."}, "notes": ["A Bader charge is not an oxidation state: in a salt it's usually smaller, and in an alloy it also counts how the atoms share the space.", "Our own script averages the atoms' charges, and gives any maximum of the density on a bond between two like atoms of a non-metal or metalloid to those atoms.", "Electrons between the atoms, as in an electride, count as an atom's unless the density has a maximum there.", "The values leave out spin–orbit coupling."], "values": {"mean_charges_e": {"Hf": 1.74, "Ni": -0.59, "Au": -1.15}, "mean_basin_volumes_Å3": {"Hf": 12.8, "Ni": 14.5, "Au": 21.1}}, "structure": {"cell": {"a": 3.367, "c": 8.545}, "sites": [["Hf", "2a", 0, 0, 0], ["Ni", "2a", 0, 0, 0.3507], ["Au", "2a", 0, 0, 0.6782]], "relaxed_in": "r²SCAN", "starting_structure": "a calculated one, made by putting other elements into a structure from the Materials Project or the Crystallography Open Database and relaxing it with the learned potential PET-OMat"}, "ground_state": {"method": "r²SCAN", "program": "our DFT code", "energy_above_hull_meV_per_atom": 16, "magnetic_order": "none"}, "run_times": {"this_property": ["Our DFT code, r²SCAN single point with Bader charges (3 atoms, 4,608 k-points): 24 s on 4 vCPUs (AMD EPYC)."]}}